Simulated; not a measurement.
{"formula": "C32H16CuF12N8Sb2", "space_group": "P-1", "property": "relaxed structure and formation energy", "method": {"name": "r²SCAN+rVV10", "program": "dft", "known_error": "On molecular and organic crystals with hydrogen in our tests, none with a Hubbard U, it put 14 formation energies 0.1 eV per atom below their measured enthalpies, and made volumes 5% too small, on average. Its competing phases and elements may have used any of our builds. Put on one zero, their energies agreed within 0.13 meV per atom in nine of ten, but about one magnetic run in fifty ended in another state."}, "notes": ["The values with spin–orbit coupling rest on a further run, with no atom moved and the spins started along c. All the others leave it out.", "The hull is built from a list of measured and predicted phases of these elements, in the same method. Most of those were relaxed by a learned potential and then loosely by DFT, which in a few left the potential's cell as it was.", "In our tests the cohesive energies of 22 transition metals missed by 0.4 eV per atom on average, and a compound carries its elements' errors in proportion.", "The states at the Fermi level are averaged over about 0.1 eV.", "The formation energy leaves out zero-point energy, which matters with so much hydrogen.", "The cohesive energy is relative to free atoms, and not to free molecules.", "An organic compound can lie far above the hull and still keep, since its bonds change only over high barriers.", "The groups are judged by their atoms' distances, and leave out bonds to metals.", "A label such as C1 counts that element's sites, in the structure's order.", "Our list of phases has no other structure of this formula, so none was compared.", "Without a U, r²SCAN+rVV10 can turn an insulating salt or complex with moments into a metal.", "r²SCAN+rVV10 can give a metal moments that are too large, or that the real one lacks, and can choose the wrong order."], "caution": "Some of these results are doubtful; see the notes after them.", "values": {"formation_energy_eV_per_atom": -0.468, "energy_above_hull_meV_per_atom": 233, "cohesive_energy_eV_per_atom": 5.3, "band_gap_eV": 0.0, "states_at_fermi_level_per_eV_per_atom": 0.11, "unenhanced_sommerfeld_coefficient_mJ_per_K2_per_mol_of_atoms": 0.26, "density_g_per_cm3": 2.24, "volume_Å3_per_atom": 10.95, "magnetic_order": "ferromagnetic", "kind_of_order_is_decided_in_this_method": false, "net_moment_μB_per_formula_unit": 0.89, "formation_energy_with_spin_orbit_eV_per_atom": -0.467, "band_gap_with_spin_orbit_eV": 0.0, "states_at_fermi_level_with_spin_orbit_per_eV_per_atom": 0.11, "covalent_groups_of_non_metals_per_formula_unit": {"C32H16N8": 1}, "dimensions_of_bonding": 0, "is_polar": false, "nearest_neighbours_Å": {"C–H": 1.08, "C–N": 1.32, "C–C": 1.38, "Sb–F": 1.88, "Cu–N": 1.93}, "neighbours": {"Cu": "4 N at 1.93 Å and 2 F at 2.53 Å [CuN₄ square]", "Sb": "6 F at 1.88 to 1.91 Å [SbF₆ octahedron]", "C1, C2, C6 and C7": "2 N at 1.32 to 1.37 Å and 1 C at 1.45 to 1.46 Å", "C3, C5, C10 and C13": "3 C at 1.38 to 1.46 Å", "C4, C8, C9, C11, C12, C14, C15 and C16": "1 H at 1.08 Å and 2 C at 1.38 to 1.40 Å (C–C–C 117 to 122°)", "N1 and N4": "2 C at 1.32 Å (122° apart)", "N2 and N3": "2 C at 1.37 Å (108° apart) and 1 Cu at 1.93 Å", "H1, H2, H3, H4, H5, H6, H7 and H8": "1 C at 1.08 Å", "F1, F2, F3, F5 and F6": "1 Sb at 1.88 to 1.90 Å", "F4": "1 Sb at 1.91 Å and 1 Cu at 2.53 Å (Sb–F–Cu 134°)"}, "lowest_mixture_of_other_formulas": [{"formula": "C", "share_of_atoms": 0.451}, {"formula": "(NH4)2SbF5", "space_group": "P2_1/m", "share_of_atoms": 0.277, "formation_energy_eV_per_atom": -1.366, "structure_is_from": "the Materials Project"}, {"formula": "NH4SbF6", "space_group": "C2/c", "share_of_atoms": 0.13, "formation_energy_eV_per_atom": -1.826, "structure_is_by_analogy": true}, {"formula": "NH4HF2", "space_group": "Pmna", "share_of_atoms": 0.069, "formation_energy_eV_per_atom": -1.183, "structure_is_from": "the Materials Project"}, {"formula": "N2", "space_group": "P4_2/mnm", "share_of_atoms": 0.059, "formation_energy_eV_per_atom": -0.047, "structure_is_from": "the Materials Project"}, {"formula": "Cu", "share_of_atoms": 0.014}], "energy_above_that_mixture_meV_per_atom": 233}, "structure": {"cell": {"a": 7.962, "b": 9.047, "c": 11.083, "alpha": 92.34, "beta": 100.97, "gamma": 96.33}, "sites": [["Cu", "1a", 0, 0, 0], ["Sb", "2i", 0.0072, 0.7197, 0.7011], ["C", "2i", 0.1268, 0.849, 0.2244], ["C", "2i", 0.1611, 0.2217, 0.8562], ["C", "2i", 0.2818, 0.8394, 0.3162], ["C", "2i", 0.3118, 0.7576, 0.419], ["C", "2i", 0.3258, 0.3061, 0.8511], ["C", "2i", 0.3345, 0.9978, 0.169], ["C", "2i", 0.3474, 0.1611, 0.0159], ["C", "2i", 0.3735, 0.4053, 0.7688], ["C", "2i", 0.3371, 0.5664, 0.1055], ["C", "2i", 0.4134, 0.9318, 0.2801], ["C", "2i", 0.3863, 0.1378, 0.5508], ["C", "2i", 0.3866, 0.6687, 0.0233], ["C", "2i", 0.4432, 0.2689, 0.9523], ["C", "2i", 0.4189, 0.0545, 0.6549], ["C", "2i", 0.482, 0.7714, 0.4857], ["C", "2i", 0.4541, 0.5308, 0.2073], ["N", "2i", 0.0228, 0.2265, 0.7704], ["N", "2i", 0.1638, 0.9431, 0.1371], ["N", "2i", 0.1779, 0.1405, 0.9585], ["N", "2i", 0.4223, 0.0957, 0.1125], ["H", "2i", 0.2096, 0.6854, 0.4463], ["H", "2i", 0.2047, 0.5147, 0.0907], ["H", "2i", 0.2818, 0.4325, 0.6899], ["H", "2i", 0.256, 0.1298, 0.4981], ["H", "2i", 0.2961, 0.6975, 0.9445], ["H", "2i", 0.3168, 0.9829, 0.6827], ["H", "2i", 0.4099, 0.4514, 0.2683], ["H", "2i", 0.5114, 0.7107, 0.5678], ["F", "2i", -0.0084, 0.4459, 0.2], ["F", "2i", 0.0124, 0.8941, 0.6122], ["F", "2i", 0.1038, 0.3986, 0.4417], ["F", "2i", 0.1124, 0.8419, 0.8464], ["F", "2i", 0.2123, 0.2468, 0.2666], ["F", "2i", 0.2282, 0.6903, 0.6726]], "relaxed_in": "r²SCAN+rVV10", "before_relaxation": {"source": "a measured one from the Crystallography Open Database", "space_group": "P-1", "cell": {"a": 8.596, "b": 9.15, "c": 10.724, "alpha": 92.53, "beta": 101.92, "gamma": 99.13}, "sites": [["Cu", "1a", 0, 0, 0], ["Sb", "2i", 0.003, 0.7214, 0.6904], ["C", "2i", 0.1295, 0.8444, 0.2287], ["C", "2i", 0.1605, 0.2231, 0.8508], ["C", "2i", 0.277, 0.8294, 0.3168], ["C", "2i", 0.3108, 0.7477, 0.4219], ["C", "2i", 0.3131, 0.3091, 0.8417], ["C", "2i", 0.3212, 0.9938, 0.1686], ["C", "2i", 0.3336, 0.1543, 0.0075], ["C", "2i", 0.3629, 0.4121, 0.7625], ["C", "2i", 0.3641, 0.569, 0.1128], ["C", "2i", 0.3981, 0.9265, 0.2789], ["C", "2i", 0.4064, 0.1448, 0.5552], ["C", "2i", 0.413, 0.6764, 0.0321], ["C", "2i", 0.4244, 0.2648, 0.9427], ["C", "2i", 0.4399, 0.0599, 0.6587], ["C", "2i", 0.4706, 0.7639, 0.4845], ["C", "2i", 0.4784, 0.5273, 0.2117], ["N", "2i", 0.0169, 0.2321, 0.7691], ["N", "2i", 0.1589, 0.9431, 0.1397], ["N", "2i", 0.1724, 0.1331, 0.9479], ["N", "2i", 0.4034, 0.0913, 0.1077], ["H", "2i", 0.2283, 0.6837, 0.4494], ["H", "2i", 0.2536, 0.5249, 0.1002], ["H", "2i", 0.289, 0.4398, 0.6924], ["H", "2i", 0.2978, 0.1403, 0.5109], ["H", "2i", 0.3383, 0.7067, 0.964], ["H", "2i", 0.3569, 0.996, 0.6857], ["H", "2i", 0.4429, 0.4527, 0.2634], ["H", "2i", 0.4977, 0.7105, 0.5576], ["F", "2i", 0.0267, 0.48, 0.2789], ["F", "2i", 0.0331, 0.9206, 0.6624], ["F", "2i", 0.0537, 0.3229, 0.4868], ["F", "2i", 0.0559, 0.7758, 0.8643], ["F", "2i", 0.2123, 0.2741, 0.305], ["F", "2i", 0.2171, 0.7164, 0.6913]]}}, "measured": ["The calculation began from the structure of COD 2011952 (Gardberg and Ibers, Acta Crystallographica C, 2001, doi:10.1107/S0108270101001561)."], "notes_on_the_results": {"notes": ["DFT reaches this structure both by itself and after a learned potential has taken the relaxation's first steps. No distortion of lower symmetry was looked for, except any that an order of spins or orbitals brings, so the crystal may be unstable against one.", "The crystal's relaxation moved far from the starting structure.", "Its cell's a ends 7% shorter than in the measured structure from which it began. The calculation leaves out thermal and zero-point expansion.", "Through its 4 N and 2 F, Cu shares corners with 2 Sb. Through its 6 F, Sb shares a corner with 1 Cu. That count leaves out C.", "The strongest bonds, judged by their lengths, form separate CuC₃₂N₈H₁₆ and SbF₆ groups, and the shortest contact between those is H–F at 2.23 Å. Between atoms other than H it is Cu–F at 2.53 Å.", "The formation energy is relative to fcc Cu, rhombohedral Sb, graphite, N₂ molecules, H₂ molecules and F₂ molecules.", "The magnetic order is undecided, since the lowest states are too close to rank with confidence. The spins lie 8.0 Å or more apart and hardly couple, so they would be paramagnetic at all but the lowest temperatures.", "Any gap is under 0.05 eV. Its Fermi level lies less than 0.1 eV above a gap of about 0.7 eV, with 1 electron between them for every 71 atoms, and about 0.3 eV below a gap of about 1.1 eV, with 2 holes between them for every 71 atoms."]}, "run_times": {"relaxation_and_ground_state": ["The learned potential PET-MAD, first guess at the structure, which DFT may not use (71 atoms): 68 s on 4 vCPUs (AMD EPYC).", "r²SCAN+rVV10 single point, 22 runs: from 14 s (71 atoms, 24 k-points, light settings) to 95 s (142 atoms, 18 k-points, spin-polarised, light settings) on 16 vCPUs (Intel Xeon), summing to 17 min.", "r²SCAN+rVV10 relaxation, 12 runs: from 28 s (71 atoms, 24 k-points, spin-polarised, 2 steps) to 8.0 min (142 atoms, 12 k-points, spin-polarised, 19 steps) on 16 vCPUs (Intel Xeon), summing to 51 min.", "r²SCAN+rVV10 single point with band energies, 2 runs (71 atoms, 140 k-points, spin-polarised): 4.9 min (bands at 38 k-points) and 7.2 min (bands at 164 k-points) on 16 vCPUs (Intel Xeon).", "r²SCAN+rVV10 single point with density of states (71 atoms, 30 k-points, 240-point k-mesh for the density of states, spin-polarised): 9.5 min on 16 vCPUs (Intel Xeon).", "r²SCAN+rVV10+SOC single point with density of states (71 atoms, 30 k-points, 240-point k-mesh for the density of states): 1.8 h on 16 vCPUs (Intel Xeon).", "Together these used 53 vCPU-hours."]}}